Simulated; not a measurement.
{"formula": "Zn7Ga", "space_group": "Fm-3m", "property": "optical response and colour of a metal", "method": {"name": "r²SCAN", "program": "dft", "known_error": "In our tests on 21 metals, its reflectance near 633 nm missed the measured one by 4 percentage points in the median, but by 19 to 28 in copper, TiN and AuAl₂, and in an earlier test by 38 in VN."}, "notes": ["The spectrum is that of independent particles, without local fields or spin–orbit coupling. The free electrons' damping isn't calculated, but taken as 0.1 eV. The transitions between bands are smeared by 0.1 eV, and their lifetimes, which would smooth peaks and dips, are left out.", "A reflectance is a flat surface's at normal incidence, and the colour is that of its mirror reflection in daylight. They and ε are means over polarisations. The film is free-standing and has that mean ε, and the sunlight is AM1.5G. The sphere is far smaller than the wavelength, and a value for a range is a mean over photon energy. The dip is the lowest clear local minimum from 390 to 750 nm, and its place is only rough.", "The lowest plasmon is taken as the first energy at which ε₁ rises through zero with an ε₂ under 2, or under 5 if that zero is sharp. The strongest peak of energy loss can lie far higher. Over 8 eV ε₁ often grazes zero, so the plasmon can be many eV wide, and another zero could have counted. Its energy hasn't been tested against measurement."], "values": {"unscreened_plasma_energy_of_free_electrons_eV": 11.3, "lowest_plasmon_eV": 12.54, "interband_onset_eV": null, "reflectance_percent": {"450 nm": 72, "550 nm": 89, "633 nm": 95, "650 nm": 96}, "permittivity_at_633_nm": {"ε1": -36, "ε2": 5.6}, "dip_in_reflectance": {"wavelength_nm": 440, "reflectance_percent": 71}, "interband_ε2": {"0.5 eV": 141, "0.75 eV": 40, "1 eV": 17, "1.25 eV": 8.9, "1.5 eV": 5.4, "2 eV": 3.9, "3 eV": 14, "5 eV": 1.6}, "plasmonic_quality_−ε1/ε2_at_633_nm": 6.5, "colour_CIELAB": {"L*": 96, "a*": -2, "b*": 11, "C*": 11}, "sunlight_absorbed_by_an_opaque_piece_percent": 8, "daylight_through_a_10_nm_film_percent": 22, "absorption_of_a_small_sphere_in_water_um2_per_um3": {"400 to 700 nm": 7.2, "700 to 1350 nm": 0.28}, "mean_interband_ε2_from_800_to_2500_nm": 30}, "structure": {"cell": {"a": 7.78}, "sites": [["Zn", "4a", 0, 0, 0], ["Zn", "24d", 0, 0.25, 0.25], ["Ga", "4b", 0.5, 0.5, 0.5]], "relaxed_in": "r²SCAN", "starting_structure": "a calculated one from the Alexandria database"}, "ground_state": {"method": "r²SCAN", "program": "dft", "energy_above_hull_meV_per_atom": 49, "magnetic_order": "none"}, "notes_on_the_results": {"notes": ["With the transitions between bands, the lowest plasmon lies at 12.54 eV, where the mean ε₁ rises through zero and ε₂, with the free electrons' part, is 0.69.", "Up to 8 eV, the mean ε₂ of the transitions between bands has a local peak of 14 at 3.0 eV. It is already over 1 at 0.3 eV, the lowest energy that is looked at, so no onset is given. A clear window, in which it stays under 1 just above the plasmon, is looked for only where the plasmon lies under 5 eV.", "Between 0.5 and 5 eV, a small sphere of it in water absorbs with its most prominent peak at 2.74 eV, where its cross-section for each volume is 16 μm² per μm³ and ε is −13 + 11i. By 5 eV that cross-section has risen further, to 54. The sphere's plasmon needs ε₁ near −3.5 and a small ε₂."]}, "run_times": {"this_property": ["r²SCAN single point with independent-particle optics (8 atoms, 8×8×8 k-mesh, 89 bands, k·p interpolation between the k-points): 67 s on 4 vCPUs (Intel Xeon)."]}}